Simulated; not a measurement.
{"series": "A molecule parts over two of the surface's atoms (the etchant: HBr; the proton's relay: none; the surface: bare wurtzite ZnO(10-10); the atoms to which its halves are drawn: Zn and O; the earlier steps' gas: HBr)", "what_changes": "the number of earlier steps on that atom", "about": "These values are gathered from the members' own records, and the series may have further members that aren't given here. A pair of members is compared in the methods that have both. The methods disagree on it if two put it in opposite orders, each by more than any stated margin, and it's otherwise too close to tell if one is within that margin. Signs are counted likewise. A percentage is null where the mean size is within the margin. Agreement between methods doesn't show that they're right.", "quantities": [{"quantity": "the reaction energy, in eV", "methods_and_checks": ["Plane-wave PAW DFT on slabs in VASP 6.6.1, with no zero-point terms. A learned potential proposed the structures, r²SCAN+rVV10 converged them, and any other method is a single point on those. This sort of step hasn't been checked against measurements. Where 17 saddles from the same search were set against experiments, mostly for small molecules on silicon and metals, r²SCAN+rVV10's energy from the gas was off by 0.38 eV on average (70% of their mean size), and too low in 16. These checks, and any counts of repeated searches, are from calculations in our DFT code, another code. The quickest 26 of 28 steps that were searched afresh in both codes had the same sort of outcome, though in one a search found only a part of the path. Their r²SCAN+rVV10 barriers and other energies differed by a mean 0.018 eV (under 2%), and by at most 0.05 eV but for two reaction energies (0.13 and 0.28 eV), whose searches probably found different products. The other 2 weren't compared. RPBE has no dispersion term, so can put a state that dispersion binds, as it does a large adsorbed molecule, far too high. The methods' agreement is therefore also counted without it."], "members": [{"member": "0", "note": "Its path ends as Br (on 1 Zn) + H (on 1 O). It's to the lowest product found, which is at another bond or site than the path. The path's own is -2.29 eV in r²SCAN+rVV10.", "r²SCAN+rVV10": -2.45, "HSE06-D3(BJ)": -2.52, "rev-vdW-DF2": -2.21, "RPBE": -1.83}, {"member": "1", "note": "Its own record lists a doubt. In its path's product the new halogen lies nearer to a second cation, Zn115.", "r²SCAN+rVV10": -2.22, "HSE06-D3(BJ)": -2.3, "rev-vdW-DF2": -2.0, "RPBE": -1.59}], "agreement": {"margin": 0.03, "all methods but RPBE": {"on_each_member's_sign": {"agree": 2, "disagree": 0}, "on_each_pair's_order": {"agree": 1, "disagree": 0}}, "all methods": {"on_each_member's_sign": {"agree": 2, "disagree": 0}, "on_each_pair's_order": {"agree": 1, "disagree": 0}}, "HSE06-D3(BJ) against r²SCAN+rVV10": {"on_each_member's_sign": {"agree": 2, "disagree": 0}, "on_each_pair's_order": {"agree": 1, "disagree": 0}, "mean_difference": -0.075, "mean_absolute_difference_as_percent_of_the_mean_size": 3.2, "mean_absolute_difference_in_changes_between_members_as_percent_of_their_mean_size": 4.3}, "rev-vdW-DF2 against r²SCAN+rVV10": {"on_each_member's_sign": {"agree": 2, "disagree": 0}, "on_each_pair's_order": {"agree": 1, "disagree": 0}, "mean_difference": 0.23, "mean_absolute_difference_as_percent_of_the_mean_size": 9.9, "mean_absolute_difference_in_changes_between_members_as_percent_of_their_mean_size": 8.7}, "RPBE against r²SCAN+rVV10": {"on_each_member's_sign": {"agree": 2, "disagree": 0}, "on_each_pair's_order": {"agree": 1, "disagree": 0}, "mean_difference": 0.625, "mean_absolute_difference_as_percent_of_the_mean_size": 26.8, "mean_absolute_difference_in_changes_between_members_as_percent_of_their_mean_size": 4.3}}}]}